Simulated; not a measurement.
{"formula": "SrGa2AlGe", "space_group": "Imm2", "property": "relaxed structure and formation energy", "method": {"name": "r²SCAN", "program": "dft", "known_error": "On alloys and other crystals with few anions or none in our tests, it missed measured formation enthalpies by 0.05 eV per atom and volumes by 1.5% on average. Its competing phases and elements may have used any of our builds. Put on one zero, their energies agreed within 0.13 meV per atom in nine of ten, but about one magnetic run in fifty ended in another state."}, "notes": ["A learned potential took the relaxation's first steps, and DFT finished it. No distortion of lower symmetry was looked for, except any that an order of spins or orbitals brings, so the crystal may be unstable against one.", "The hull is built from a list of measured and predicted phases of these elements, in the same method. Most of those were relaxed by a learned potential and then loosely by DFT, which in a few left the potential's cell as it was.", "The states at the Fermi level are averaged over about 0.1 eV.", "A label such as Ga1 counts that element's sites, in the structure's order.", "Our list of phases has no other structure of this formula, so none was compared."], "values": {"formation_energy_eV_per_atom": -0.378, "energy_above_hull_meV_per_atom": 106, "cohesive_energy_eV_per_atom": 3.37, "band_gap_eV": 0.0, "states_at_fermi_level_per_eV_per_atom": 0.31, "unenhanced_sommerfeld_coefficient_mJ_per_K2_per_mol_of_atoms": 0.73, "density_g_per_cm3": 5.06, "volume_Å3_per_atom": 21.45, "magnetic_order": "none", "dimensions_of_bonding": 3, "is_polar": true, "nearest_neighbours_Å": {"Ga–Ge": 2.57, "Ga–Ga": 2.58, "Al–Ge": 2.62, "Sr–Ga": 3.39}, "neighbours": {"Sr": "8 Ga (2 at 3.39, 4 at 3.47 and 2 at 3.54 Å), 4 Ge at 3.42 Å and 4 Al (2 at 3.43 and 2 at 3.50 Å) [1 more Ge at 4.03 Å]", "Ga1": "1 Ge at 2.57 Å, 2 Ga at 2.58 Å, 2 Al at 2.64 Å and 4 Sr at 3.47 Å", "Ga2": "2 Ga at 2.58 Å, 2 Ge at 2.68 Å, 4 Al at 3.20 Å and 4 Sr (2 at 3.39 and 2 at 3.54 Å) [distorted cuboctahedron]", "Al": "2 Ge at 2.62 Å, 6 Ga (2 at 2.64 and 4 at 3.20 Å) and 4 Sr (2 at 3.43 and 2 at 3.50 Å)", "Ge": "3 Ga (1 at 2.57 and 2 at 2.68 Å), 2 Al at 2.62 Å and 4 Sr at 3.42 Å [1 more Sr at 4.03 Å]"}, "lowest_mixture_of_other_formulas": [{"formula": "SrGa4", "space_group": "I4/mmm", "share_of_atoms": 0.5, "formation_energy_eV_per_atom": -0.479, "structure_is_from": "the Materials Project"}, {"formula": "SrAl2Ge2", "space_group": "P-3m1", "share_of_atoms": 0.5, "formation_energy_eV_per_atom": -0.489, "structure_is_from": "the Materials Project"}], "energy_above_that_mixture_meV_per_atom": 106}, "structure": {"cell": {"a": 4.412, "b": 4.624, "c": 10.516}, "sites": [["Sr", "2a", 0, 0, 0], ["Ga", "2a", 0, 0, 0.3719], ["Ga", "2b", 0, 0.5, 0.7451], ["Al", "2b", 0, 0.5, 0.2501], ["Ge", "2a", 0, 0, 0.6164]], "relaxed_in": "r²SCAN", "before_relaxation": {"source": "a calculated one from the Alexandria database", "space_group": "Imm2", "cell": {"a": 4.36, "b": 4.791, "c": 10.597}, "sites": [["Sr", "2a", 0, 0, 0], ["Ga", "2a", 0, 0, 0.3726], ["Ga", "2b", 0, 0.5, 0.7411], ["Al", "2b", 0, 0.5, 0.2541], ["Ge", "2a", 0, 0, 0.6169]]}}, "notes_on_the_results": {"notes": ["The formation energy is relative to fcc Sr (ferromagnetic in r²SCAN, unlike the real metal; the moments lower that metal by about 8 meV per Sr atom), α-Ga, fcc Al and diamond Ge.", "No moments survive from a start with parallel spins."]}, "run_times": {"relaxation_and_ground_state": ["The learned potential PET-MAD, first guess at the structure, which DFT may not use (5 atoms): 12 s on 4 vCPUs (AMD EPYC).", "r²SCAN single point, 4 runs (5 atoms): from 6 s (96 k-points, spin-polarised) to 16 s (864 k-points) on 4 vCPUs (AMD EPYC), summing to 43 s.", "r²SCAN relaxation (5 atoms, 432 k-points, 6 steps): 21 s on 4 vCPUs (AMD EPYC).", "r²SCAN relaxation (5 atoms, 864 k-points, 6 steps): 12 s on 16 vCPUs (AMD EPYC).", "r²SCAN single point with band energies (5 atoms, 432 k-points, bands at 348 k-points): 23 s on 4 vCPUs (AMD EPYC).", "Together these used 9.8 vCPU-minutes."]}}